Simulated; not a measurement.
{"formula": "U6Fe30P19", "space_group": "P-6", "property": "a calculation that gave no result", "of": {"calculation": "relaxation and ground state"}, "method": {"name": "r²SCAN", "program": "dft"}, "structure": {"left_out_as_possibly_compressed": true, "relaxed_in": null, "starting_structure": "a calculated one from the Materials Project"}, "notes_on_the_results": {"notes": ["It was stopped before it finished."]}, "run_times": {"relaxation_and_ground_state": ["The learned potential PET-OMat, first guess at the structure, which DFT may not use (55 atoms): 11 s on 4 vCPUs (Intel Xeon).", "r²SCAN single point (55 atoms, 28 k-points, spin-polarised): 1.9 min on 16 vCPUs (Intel Xeon).", "r²SCAN relaxation, unfinished (55 atoms, 99 k-points, spin-polarised): 5.0 h on 16 vCPUs (Intel Xeon).", "Together these used 81 vCPU-hours."]}}